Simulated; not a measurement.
{"formula": "Li3TeSe3Cl", "space_group": "R3m", "property": "Bader charges", "method": {"name": "r²SCAN+rVV10, with Bader's analysis of the density", "program": "our DFT code", "known_error": "In our tests on over 100 crystals, our DFT code's and VASP's mean charges of an element differed by 0.01 e in the median, and by about 0.3 e at most, in perchlorates, where our DFT code's match a calculation with all the electrons."}, "notes": ["A Bader charge is not an oxidation state: in a salt it's usually smaller, and in an alloy it also counts how the atoms share the space.", "Our own script averages the atoms' charges, and gives any maximum of the density on a bond between two like atoms of a non-metal or metalloid to those atoms.", "The values leave out spin–orbit coupling.", "The remaining notes are on the crystal's structure and ground state.", "The gap in r²SCAN+rVV10 is typically 20 to 30% too narrow, by our tests."], "structure": {"cell": {"a": 7.832, "c": 11.418}, "sites": [["Li", "9b", 0.1683, 0.8317, 0], ["Te", "3a", 0, 0, 0.6579], ["Se", "9b", 0.1678, 0.8322, 0.2263], ["Cl", "3a", 0, 0, 0.9906]], "relaxed_in": "r²SCAN+rVV10", "starting_structure": "a calculated one, made by putting other elements into a structure from the Materials Project or the Crystallography Open Database and relaxing it with the learned potential PET-OMat"}, "values": {"mean_charges_e": {"Li": 0.89, "Te": 0.81, "Se": -0.86, "Cl": -0.89}, "mean_basin_volumes_Å3": {"Li": 3.8, "Te": 32.5, "Se": 41.1, "Cl": 35.0}}, "ground_state": {"method": "r²SCAN+rVV10", "program": "our DFT code", "energy_above_hull_meV_per_atom": 47, "magnetic_order": "none"}, "run_times": {"this_property": ["Our DFT code, r²SCAN+rVV10 single point with Bader charges (8 atoms, 200 k-points): 12 s on 4 vCPUs (AMD EPYC)."]}}